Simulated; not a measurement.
{"formula": "CsClF6", "space_group": "R-3m", "property": "spin–orbit splittings at the band edges", "method": {"name": "r²SCAN with spin–orbit coupling", "program": "dft", "known_error": "In our tests on 11 semiconductors with no atom heavier than tellurium, r²SCAN's split-off energies were typically 5% under the measured ones (in Carrier and Wei, arXiv:cond-mat/0403409), while its gaps are usually too narrow, and its spin splittings have had only one test against measurement (Sakano et al., arXiv:1205.3005)."}, "notes": ["The bands, and so the gap, were made self-consistent with spin–orbit coupling, with no atom moved.", "The crystal has an inversion, which with time reversal keeps every level twofold, so no band's spins are split.", "Coordinates of k are in the reciprocal axes of the conventional cell.", "The remaining notes are on the crystal's structure and ground state.", "The gap of a halide in r²SCAN is typically 25 to 35% too narrow, by our tests."], "caution": "Some of these results are doubtful; see the notes after them.", "values": {"r²SCAN_gap_without_the_coupling_eV": 3.5, "r²SCAN_gap_with_the_coupling_eV": 3.49, "valence_top_at": "near k = (0.29, 0.42, 0.5)", "conduction_bottom_at": "zone-boundary point k = (0, 0, 1.5)", "valence_spin_splitting_meV": 0, "valence_spin_splitting_coefficient_α_eV_Å": 0, "conduction_spin_splitting_meV": 0, "conduction_spin_splitting_coefficient_α_eV_Å": 0}, "structure": {"cell": {"a": 5.722, "c": 15.165}, "sites": [["Cs", "3a", 0, 0, 0], ["Cl", "3b", 0, 0, 0.5], ["F", "18h", 0.1483, 0.8517, 0.4319]], "relaxed_in": "r²SCAN", "starting_structure": "a calculated one from the Alexandria database"}, "ground_state": {"method": "r²SCAN", "program": "dft", "energy_above_hull_meV_per_atom": 0, "magnetic_order": "none"}, "notes_on_the_results": {"notes": ["Without the coupling, the conduction edge at the zone-boundary point k = (0, 0, 1.5) has three levels within 205 meV. With it, the second pair of levels there lies 195 meV higher than the first, and the third 244 meV higher. The closest fit to one threefold level has a split-off energy of 88 meV. That doesn't count as a value, since unrelated levels can fit an energy so far under their spread by chance.", "Without the coupling, the valence edge isn't a threefold level that lies clear of the other bands, so it gets no split-off energy."]}, "run_times": {"this_property": ["r²SCAN+SOC single point with band energies (8 atoms, 4×4×4 k-mesh, with a search for the band edges over many further k-points): 7 s on 16 vCPUs (Intel Xeon)."]}}